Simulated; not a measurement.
{"formula": "BaMg2P2", "space_group": "I4/mmm", "property": "band gap", "method": {"name": "HSE06, without phonons or spin–orbit coupling, but for the values that name the coupling", "program": "dft", "known_error": "In our tests on 150 semiconductors to which it gave 1 to 4 eV, HSE06 missed the measured gap by 0.3 eV on average, and was up to about 1 eV too narrow in ionic ones."}, "notes": ["HSE06's band edges were sought on its k-mesh, at points where the ground state's bands lie at or near their edges, and where its own levels pointed to a narrower gap. So a place that symmetry doesn't fix is usually taken from those bands, and is only rough.", "Coordinates of k are in the reciprocal axes of the conventional cell."], "structure": {"cell": {"a": 4.238, "c": 13.441}, "sites": [["Ba", "2a", 0, 0, 0], ["Mg", "4d", 0, 0.5, 0.25], ["P", "4e", 0, 0, 0.3596]], "relaxed_in": "r²SCAN", "starting_structure": "a calculated one from the Alexandria database"}, "values": {"band_gap_eV": 1.31, "gap_type": "indirect", "valence_top_at": "near k = (0.2, 0.2, 0)", "conduction_bottom_at": "zone-boundary point k = (0, 0, 1)", "least_direct_gap_eV": 1.94, "least_direct_gap_at": "zone-boundary point k = (0, 0, 1)", "band_gap_with_spin_orbit_eV": 1.31}, "ground_state": {"method": "r²SCAN", "program": "dft", "energy_above_hull_meV_per_atom": 31, "band_gap_eV": 1.06, "magnetic_order": "none"}, "notes_on_the_results": {"notes": ["Spin–orbit coupling doesn't change the gap in r²SCAN on this structure, and so is taken not to change HSE06's.", "The remaining notes are on the crystal's structure and ground state.", "The crystal lies 31 meV per atom above another structure of this formula, one from the Materials Project in space group P-3m1."]}, "run_times": {"this_property": ["HSE06 single point with band energies (5 atoms, 147 k-points, bands at 4 k-points): 12 s on 16 vCPUs (AMD EPYC).", "r²SCAN+SOC single point with band energies (5 atoms, 72 k-points, with a search for the band edges over many further k-points): 4 s on 16 vCPUs (AMD EPYC).", "Together these used 4.3 vCPU-minutes.", "Of these, the runs added for a study of the band edges with spin–orbit coupling (methods run: r²SCAN+SOC) used 64 vCPU-seconds.", "A calculation may also rest on runs that weren't added for it."]}}